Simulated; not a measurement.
{"formula": "Eu8In3", "space_group": "P-1", "property": "magnetic moments under pressure", "method": {"name": "r²SCAN, from cells of slightly less and more volume with the shape and atoms relaxed, at 0 K", "program": "dft", "known_error": "In our tests of r²SCAN on three strongly magnetic metals, the net moment's fall with pressure was within 12% of the measured one in two of them, but three times too small in YFe₂, and in 29 crystals whose d ln m/d ln V was 1 or more, another meta-GGA found no magnetic order in half, and typically differed by a factor of two in the rest."}, "notes": ["The remaining notes are on the crystal's structure and ground state.", "r²SCAN puts Eu's filled 4f levels too high, which narrows the gap of a compound of divalent Eu or closes it, and its volume can be 5% too small.", "r²SCAN can choose the wrong magnetic order in a metal."], "caution": "The crystal's structure or ground state is in some doubt; see the notes after the results.", "values": {"log_moment_slope_with_log_volume": 0.03, "hydrostatic_bulk_modulus_GPa": 23.3}, "structure": {"cell": {"a": 9.758, "b": 9.796, "c": 9.919, "alpha": 98.97, "beta": 100.77, "gamma": 119.85}, "sites": [["Eu", "2i", 0.0417, 0.708, 0.1517], ["Eu", "2i", 0.0277, 0.6994, 0.7964], ["Eu", "2i", 0.1681, 0.1211, 0.3885], ["Eu", "2i", 0.1998, 0.4978, 0.6136], ["Eu", "2i", 0.2677, 0.1579, 0.7976], ["Eu", "2i", 0.3839, 0.3953, 0.1458], ["Eu", "2i", 0.4242, 0.7688, 0.3932], ["Eu", "2i", 0.4673, 0.0618, 0.1717], ["In", "1a", 0, 0, 0], ["In", "1h", 0.5, 0.5, 0.5], ["In", "2i", 0.1783, 0.8403, 0.5327], ["In", "2i", 0.3243, 0.6576, 1.0012]], "relaxed_in": "r²SCAN", "starting_structure": "a calculated one from the Materials Project"}, "ground_state": {"method": "r²SCAN", "program": "dft", "energy_above_hull_meV_per_atom": 0, "magnetic_order": "ferromagnetic", "kind_of_order_is_decided_in_this_method": false}, "notes_on_the_results": {"notes": ["With 2% less and more volume (steps of 0.02 in ln V), and the shape and atoms relaxed, in the same magnetic order, the pressure changes by +0.48 and −0.45 GPa, which is a bulk modulus of 23.3 GPa. Each 1% of volume changes a by 0.34%, b by 0.34% and c by 0.33%, and the angles too.", "The integral of the spin density's size, which is 5.41 μB per atom, changes by −0.06% when squeezed and by +0.06% when stretched, so d ln m/d ln V is 0.03. The net moment changes by +0.004 and −0.003 μB per formula unit.", "The remaining notes are on the crystal's structure and ground state.", "The magnetic order is undecided, since the lowest states are too close to rank with confidence."]}, "run_times": {"this_property": ["r²SCAN relaxation in a fixed cell, 9 runs (22 atoms, 5×5×5 k-mesh, spin-polarised): from 5.2 min (3 steps) to 11 min (4 steps) on 16 vCPUs (Intel Xeon), summing to 64 min."]}}